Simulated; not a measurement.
{"formula": "ZnAs2", "space_group": "P2_1/c", "property": "Bader charges", "method": {"name": "r²SCAN, with Bader's analysis of the density", "program": "our DFT code", "known_error": "In our tests on over 100 crystals, our DFT code's and VASP's mean charges of an element differed by 0.01 e in the median, and by about 0.3 e at most, in perchlorates, where our DFT code's match a calculation with all the electrons."}, "notes": ["A Bader charge is not an oxidation state: in a salt it's usually smaller, and in an alloy it also counts how the atoms share the space.", "Our own script averages the atoms' charges, and gives any maximum of the density on a bond between two like atoms of a non-metal or metalloid to those atoms."], "values": {"mean_charges_e": {"Zn": 0.57, "As": -0.28}, "mean_basin_volumes_Å3": {"Zn": 16.6, "As": 26.6}}, "structure": {"cell": {"a": 9.272, "b": 7.691, "c": 8.016, "beta": 102.5}, "sites": [["Zn", "4e", 0.0819, 0.2492, 0.3948], ["Zn", "4e", 0.3889, 0.6004, 0.2232], ["As", "4e", 0.0669, 0.7444, 0.8923], ["As", "4e", 0.2377, 0.5127, 0.4329], ["As", "4e", 0.2433, 0.5084, 0.9365], ["As", "4e", 0.3851, 0.5758, 0.7195]], "relaxed_in": "r²SCAN", "starting_structure": "a measured one from the Crystallography Open Database"}, "ground_state": {"method": "r²SCAN", "program": "our DFT code", "energy_above_hull_meV_per_atom": 0, "magnetic_order": "none"}, "notes_on_the_results": {"notes": ["The remaining notes are on the crystal's structure and ground state.", "At its size, the gap in r²SCAN is typically 20 to 40% too narrow, by our tests, and can be under half the real one."]}, "run_times": {"this_property": ["Our DFT code, r²SCAN single point with Bader charges (24 atoms, 72 k-points): 42 s on 16 vCPUs (AMD EPYC)."]}}